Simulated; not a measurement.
{"formula": "Y2Ir2In3", "space_group": "C2/m", "property": "Mössbauer parameters", "of": {"nucleus": "193Ir"}, "method": {"name": "r²SCAN", "program": "dft", "known_error": "These runs use's own PAW data, which differ from the ground state's."}, "notes": ["Spin–orbit coupling is left out, which can move the gradients at and beside Ir and In. In our tests it moved some heavy elements' by next to nothing, and Bi's in Bi₂Se₃ by over half."], "values": {"sites": {"Ir": {"isomer_shift_mm_per_s": 0.47, "quadrupole_splitting_mm_per_s": 1.93, "Vzz_1e21_V_per_m2": 12.3, "asymmetry": 0.34, "Vzz_axis": "at 86° to its shortest bond (to In)"}}}, "structure": {"cell": {"a": 10.176, "b": 4.368, "c": 7.359, "beta": 111.79}, "sites": [["Y", "4i", 0.3483, 0, 0.2072], ["Ir", "4i", 0.3553, 0, 0.8061], ["In", "2a", 0, 0, 0], ["In", "4i", 0.1319, 0, 0.4492]], "relaxed_in": "r²SCAN", "starting_structure": "a calculated one from the Alexandria database"}, "ground_state": {"method": "r²SCAN", "program": "dft", "energy_above_hull_meV_per_atom": 17, "magnetic_order": "none"}, "notes_on_the_results": {"notes": ["The parameters are for atoms at rest. Velocities are for the γ ray of 73 keV. The splitting has the sign of eQVzz, for the ground level's tabulated quadrupole moment Q of +751 mb (Stone, IAEA, INDC(NDS)-0833, 2021).", "By Löwdin's projections in the DFT code, Ir's d orbitals hold 8.18 electrons, and dxy + dx²−y² − (dxz + dyz)/2 − dz² is −0.08, with z along the axis of Vzz. These counts move charge from anions to cations, so they compare only between sites with like neighbours, and to about 0.03 electron. A positive imbalance makes Vzz more positive, but uneven p orbitals, which aren't counted, often outweigh it.", "The isomer shift is against Ir metal, from the density at the nucleus by a straight line that is fitted to the measured shifts of 7 sites. So few sites make the known error itself unsure, and five of them are complex ions, which we calculated in salts of our own choice."]}, "run_times": {"this_property": ["r²SCAN single point with electric field gradients (7 atoms, 2,800 k-points): 19 s on 16 vCPUs (Intel Xeon).", "r²SCAN single point with electric field gradients on a coarser k-mesh as a check (7 atoms, 1,323 k-points): 91 s on 4 vCPUs (Intel Xeon).", "r²SCAN single point (7 atoms, 576 k-points): 29 s on 4 vCPUs (AMD EPYC).", "Together these used 13 vCPU-minutes."]}}